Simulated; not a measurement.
{"formula": "SrCoNb2N4", "space_group": "Cmcm", "property": "electric field gradients and quadrupole couplings", "method": {"name": "r²SCAN", "program": "dft", "known_error": "In our tests on 74 crystals, none a known magnet or with a U, 83 quadrupole couplings lay typically 10% from the measured ones, but small ones can be far off, and in four salts with nearly degenerate d orbitals Fe's Mössbauer splittings were mostly 1.6 to 3 times too large."}, "notes": ["The gradients are for atoms at rest. Vzz is the tensor's principal value of largest size. A coupling is the size of eQVzz/h, for the isotope's tabulated quadrupole moment Q (Stone, IAEA, INDC(NDS)-0833, 2021). A site's number counts its element's sites in the structure's order.", "The gradients are those of the magnetic state, whose order, uneven filling of the orbitals or slight distortion can give a site a gradient or an asymmetry that the structure's symmetry forbids. Where it makes a site's atoms differ, the largest is given. An NQR line leaves out the hyperfine field of that order, which would split it.", "The remaining notes are on the crystal's structure and ground state.", "r²SCAN can give a metal moments that are too large, or that the real one lacks, and can choose the wrong order.", "r²SCAN puts the magnetic metals Cr, Fe and Co too low in energy beside many of their compounds, so this crystal's energy above the hull may be too high."], "caution": "Some of these results are doubtful; see the notes after them.", "structure": {"cell": {"a": 3.187, "b": 10.842, "c": 10.862}, "sites": [["Sr", "4c", 0, 0.1043, 0.25], ["Co", "4c", 0, 0.8359, 0.25], ["Nb", "8f", 0, 0.3684, 0.0516], ["N", "4a", 0, 0, 0], ["N", "4c", 0, 0.4299, 0.25], ["N", "8f", 0, 0.2679, 0.6059]], "relaxed_in": "r²SCAN", "starting_structure": "a calculated one from the Alexandria database"}, "values": {"sites": {"Sr": {"Vzz_1e21_V_per_m2": -4.89, "asymmetry": 0.43, "isotope": "87Sr", "quadrupole_coupling_size_MHz": 36.1, "highest_NQR_line_MHz": 5.92}, "Co": {"Vzz_1e21_V_per_m2": 3.35, "asymmetry": 0.65, "isotope": "59Co", "quadrupole_coupling_size_MHz": 34.1, "highest_NQR_line_MHz": 6.98}, "Nb": {"Vzz_1e21_V_per_m2": -4.87, "asymmetry": 0.54, "Vzz_axis": "towards a neighbouring N", "isotope": "93Nb", "quadrupole_coupling_size_MHz": 37.7, "highest_NQR_line_MHz": 6.13}, "N1": {"Vzz_1e21_V_per_m2": -0.87, "asymmetry": 0.84, "isotope": "14N", "quadrupole_coupling_size_MHz": 0.431, "highest_NQR_line_MHz": 0.413}, "N2": {"Vzz_1e21_V_per_m2": 1.9, "asymmetry": 0.25, "isotope": "14N", "quadrupole_coupling_size_MHz": 0.937, "highest_NQR_line_MHz": 0.762}, "N3": {"Vzz_1e21_V_per_m2": 0.42, "asymmetry": 0.44, "isotope": "14N", "quadrupole_coupling_size_MHz": 0.208, "highest_NQR_line_MHz": 0.179}}}, "ground_state": {"method": "r²SCAN", "program": "dft", "energy_above_hull_meV_per_atom": 47, "magnetic_order": "antiferromagnetic"}, "notes_on_the_results": {"notes": ["By Löwdin's projections, Nb's d orbitals hold 3.65 electrons, and dxy + dx²−y² − (dxz + dyz)/2 − dz² is +0.03, with z along the axis of Vzz. These counts move charge from anions to cations, so they compare only between sites with like neighbours, and to about 0.03 electron. A positive imbalance makes Vzz more positive, but uneven p orbitals, which aren't counted, often outweigh it.", "At Sr, Co, N1, N2 and N3, a coarser mesh of k-points may change the gradient by up to a quarter, or by 0.04 × 10²¹ V/m² where it is small.", "Where the asymmetry is near 1, Vzz's sign and axis say little.", "The remaining notes are on the crystal's structure and ground state.", "The ground state's bands, in r²SCAN, touch or overlap only slightly, and that functional can close a real gap."]}, "run_times": {"this_property": ["r²SCAN single point with electric field gradients, 2 runs (16 atoms, spin-polarised): 61 s (576 k-points) and 3.3 min (960 k-points) on 16 vCPUs.", "r²SCAN single point (16 atoms, 576 k-points, spin-polarised): 81 s on 16 vCPUs (AMD EPYC).", "Together these used 90 vCPU-minutes."]}}